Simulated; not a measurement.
{"formula": "BiAsS3", "space_group": "Pnma", "property": "large polarons", "method": {"name": "r²SCAN+rVV10, by Fröhlich's model and Feynman's solution of it, from the band masses, the Born charges and the vibrations at Γ, with the response to a field in r²SCAN", "program": "dft", "known_error": "In our tests on six simple semiconductors and halides, the electrons' coupling lay within 20% of the value that follows from measurements in five (listed by Devreese, arXiv:cond-mat/0004497) and was half of it in CuCl (whose measured phonon we took from memory), and holes, edges of d or f bands and compounds of Pb, Bi or Po weren't tested."}, "notes": ["Spin–orbit coupling is left out. Where an edge is made of the levels of Bi or As, other than s levels, it can change that carrier's mass severalfold, and the other values change with the mass.", "Masses are in electron masses, at the polar phonons' energy from each band edge, and α is the Fröhlich coupling. The model leaves out short-range forces, which can trap a carrier whatever its α.", "The remaining notes are on the crystal's structure and ground state.", "The ground state's two gaps alone don't show whether spin–orbit coupling has inverted the bands.", "Without spin–orbit coupling, the gap in r²SCAN+rVV10 of a compound of Pb, Bi or Po can be far wider than the real one, as it is in PbTe and Bi₂Te₃.", "With spin–orbit coupling a gap in r²SCAN+rVV10 is usually too narrow, unless the bands are inverted, so it needn't be nearer the real one than the gap without."], "caution": "Some of these results are doubtful; see the notes after them.", "structure": {"cell": {"a": 7.889, "b": 9.791, "c": 6.417}, "sites": [["Bi", "4a", 0, 0, 0], ["As", "4c", 0.0192, 0.25, 0.483], ["S", "4c", 0.1103, 0.25, 0.8186], ["S", "8d", 0.1764, 0.0733, 0.3614]], "relaxed_in": "r²SCAN+rVV10", "starting_structure": "a calculated one from the Alexandria database"}, "values": {"electron_frohlich_coupling": null, "electron_polaron_binding_meV": null, "electron_polaron_mass_m_e": null, "hole_frohlich_coupling": null, "hole_polaron_binding_meV": null, "hole_polaron_mass_m_e": null, "mean_longitudinal_polar_phonon_meV": null}, "ground_state": {"method": "r²SCAN+rVV10", "program": "dft", "energy_above_hull_meV_per_atom": 45, "magnetic_order": "none"}, "notes_on_the_results": {"notes": ["A vibration at Γ is imaginary, at 41i cm⁻¹, so the crystal would distort. That vibration's kinetic energy is 94% S.", "ε∞ is 10.76. What follows is for the undistorted crystal, and leaves out any vibration that stays imaginary with the long wave's own field. By the others, 1/ε∞ − 1/ε₀, as a mean over directions, is 0.0803. The longitudinal polar modes that screen most lie between 7 and 42 meV. One mean stands for them only roughly. Of all this, only ε∞ counts as a value.", "Electrons, at Γ: the conductivity mass is 0.33, and α uses ⟨√m⟩² = 0.33. Summed over the polar modes, α is 1.34, and with a mean phonon of 19 meV the length √(ħ/2mω) is 24.8 Å. The polaron is bound by 25.5 meV, and its mass is 0.42. None of these numbers for the electrons counts as a value, since the crystal would distort.", "Holes, at Γ: the conductivity mass is 0.49, and α uses ⟨√m⟩² = 0.51. Summed over the polar modes, α is 1.64, and with a mean phonon of 19 meV the length √(ħ/2mω) is 20.0 Å. The polaron is bound by 31.7 meV, and its mass is 0.69. By direction and band, the masses run from about 0.32 to 1.0 or more, so one mass stands for them only roughly. None of these numbers for the holes counts as a value, since the crystal would distort.", "With so narrow a calculated gap, ε∞ and a light band's mass can be far off, and the polarons' values with them.", "The remaining notes are on the crystal's structure and ground state.", "The crystal's relaxation began in space group Pna2_1 with 20 atoms in the primitive cell, and ended within 0.03 Å of the higher symmetry of space group Pnma."]}, "run_times": {"this_property": ["r²SCAN+rVV10 finite-difference Γ-point phonons with their ground state (20 atoms, 54 k-points): 5.3 min on 16 vCPUs (AMD EPYC).", "r²SCAN DFPT permittivity and Born charges with their ground state (20 atoms, 54 k-points, further k-points of its own for the field's response): 7 s on one H100 GPU.", "r²SCAN+rVV10 single point with band energies, 2 runs (20 atoms, 54 k-points): 17 s (bands at 4 k-points) and 92 s (bands at 56 k-points) on 4 vCPUs.", "Together these used 92 vCPU-minutes and 7 s of an H100."]}}